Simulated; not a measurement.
{"material": "Cd on ZnSe(110)", "family": "semiconductors under one contact", "design": {"semiconductor": "ZnSe", "face": "(110)", "contact": "Cd"}, "name": "Cd on ZnSe(110)", "semiconductor": "ZnSe", "semiconductor_face": "(110)", "contact": "Cd", "contact_structure": "hcp", "contact_space_group": "P6_3/mmc", "spin": "none, so any magnetic order is left out", "terminating_element": null, "segregated_element": null, "method": "Periodic cells of alternating semiconductor and contact, each with two interfaces and its own orientation of the contact, which takes the strain. The learned potential PET-MAD chose each cell's endings and arrangement. Our DFT code then relaxed all but the semiconductor's middle in r²SCAN (PAW, 480 eV). A barrier joins r²SCAN's Fermi level to the bulk's HSE06 band edges through the electrostatic potential in that middle, with spin–orbit coupling in the valence edge. It and the interface energy are means of the cell's two interfaces. The interface energy is against the bulk semiconductor and the strained contact, whose strain energy is the learned potential's, at the chemical potentials given, which are in the middle of any range that is left free, and against the pure element for any added atoms. That with no reservoir has each cell at the potentials that favour it least, of those that the two crystals allow. A relaxation has settled once its forces are under 0.12 eV/Å and the next step promises under 0.03 eV, or once they are under 0.35 eV/Å and two steps have gained under 0.03 eV.", "check_against_measurements": {"summary": "The calculated electron barriers were compared with 84 published values, for cleanly laid metals and a few silicides on 16 semiconductors, and their difference between two semiconductors under one contact was 0.42 eV off (root mean square), or 0.38 eV without two partly finished cases. Diamond, SiC, GaN and ZnO were then set aside, as their barriers had been 0.6 to 1.2 eV off in separate checks of changing the contact, and on the other eleven it was 0.30 eV off, against 0.58 eV for predicting none, with barriers that were 0.16 eV too low on average, and nearly 0.4 eV on ZnS, ZnTe and CdTe. The difference between two contacts on one III–V crystal was worse than predicting none, and so was that between two nitrides or other such compounds on Si or Ge. On Ge, counting a later comparison, six of the seven contacts that were calculated under 0.35 eV measure 0.49 to 0.60. The ordered alloys, InAs, GaSb, AlSb, AlP, BP, BAs, BeTe, CdSe, the polar faces of CdS, compound contacts on any of these but Si and Ge, hole barriers, interface energies and the effect of changing the face are unchecked.", "properties": {"electron barrier": {"bar": "missed, with an error in a change of 0.42 eV, against a bar of 0.40 and 1.50 for predicting no change, once two partly finished cases are counted", "least_change_taken_as_resolved": "0.45 eV"}}, "failed": {"a barrier's change between two contacts on one III–V crystal": "an error in a change of 0.22 eV, against a bar of 0.40 and 0.17 for predicting no change", "a barrier's change between two nitrides or other such compounds on Si or Ge": "an error in a change of 0.36 eV, against a bar of 0.40 and 0.26 for predicting no change"}}, "notes": ["every interface is clean and at 0 K; the search lets the outer 3 to 4 Å of each crystal mix, which for a reactive metal can take up most or all of the contact, as that may be only 11 Å thick", "the search is short and can miss the lowest arrangement, and the barriers have no image lowering or band bending", "the k-mesh is shifted to leave out the zone's centre, so states at a band's very edge aren't sampled; a negative barrier means that the Fermi level lies in the band, and its size is rough", "VASP supplied the band edges' small steps from the k-mesh to the true extrema, and the spin–orbit shift"], "caution": "Some of these results are doubtful; see the notes after them.", "electron_barrier_eV": 1.01, "hole_barrier_eV": 1.28, "hse06_band_gap_eV": 2.29, "interface_energy_J_per_m2": 0.05, "interface_energy_with_no_reservoir_J_per_m2": 0.84, "values_are": "means over the cells", "cells_without_a_result": 0, "barrier_standard_error_eV": 0.08, "barrier_standard_error_is": "from the 0.14 eV by which such a contact's cells usually scatter", "chemical_potentials_against_the_elements_eV": {"Zn": -0.85, "Se": -0.85, "Cd": 0.0}, "cells": [{"contact_face": "(10-10)", "contact_strains_percent": [4.0, -4.4], "area_angstrom2": 68.1, "formula": "Cd40Se45Zn36", "electron_barrier_eV": 1.0, "hole_barrier_eV": 1.29, "interface_energy_J_per_m2": -0.04, "rough_electron_barriers_at_the_semiconductors_upper_and_lower_faces_from_the_field_in_its_middle_eV": [1.07, 0.94], "k_mesh": [6, 2, 1], "largest_force_eV_per_angstrom": 0.085, "relaxation_settled": true, "thickest_mixed_layer_angstrom": 2.7, "contact_atoms": 40, "contact_atoms_over_3.6_angstrom_from_the_semiconductors": 22, "structure_from_the_learned_potential": {"lattice_angstrom": [[0.0, 5.667, 0.0], [-12.022, 0.0, 0.0], [-3.436, 1.925, 41.769]], "species": ["Cd", "Cd", "Cd", "Cd", "Cd", "Cd", "Cd", "Se", "Cd", "Cd", "Cd", "Cd", "Se", "Se", "Cd", "Se", "Se", "Se", "Zn", "Zn", "Se", "Zn", "Zn", "Zn", "Zn", "Se", "Se", "Se", "Se", "Se", "Se", "Zn", "Zn", "Zn", "Se", "Se", "Se", "Zn", "Zn", "Zn", "Se", "Se", "Se", "Zn", "Zn", "Zn", "Se", "Se", "Se", "Zn", "Zn", "Zn", "Se", "Se", "Se", "Zn", "Zn", "Zn", "Se", "Se", "Se", "Zn", "Zn", "Zn", "Se", "Se", "Se", "Zn", "Zn", "Zn", "Se", "Se", "Se", "Zn", "Zn", "Zn", "Zn", "Zn", "Zn", "Se", "Se", "Se", "Se", "Se", "Se", "Zn", "Zn", "Zn", "Cd", "Cd", "Se", "Se", "Se", "Cd", "Cd", "Cd", "Se", "Se", "Cd", "Cd", "Cd", "Cd", "Cd", "Cd", "Cd", "Cd", "Cd", "Cd", "Cd", "Cd", "Cd", "Cd", "Cd", "Cd", "Cd", "Cd", "Cd", "Cd", "Cd", "Cd", "Cd"], "cartesian_positions_angstrom": [[-1.725, 5.614, -16.338], [-8.794, 3.226, -15.234], [-3.671, 3.521, -15.907], [-6.346, 4.76, -15.674], [-6.273, 1.9, -15.402], [-11.347, 1.805, -15.207], [-11.237, 4.665, -15.132], [-2.146, 1.866, -14.429], [-8.733, 0.447, -14.23], [-4.394, 0.466, -13.884], [-6.064, 2.662, -12.492], [-10.031, 2.792, -12.298], [-11.967, 4.6, -12.285], [-7.99, 4.507, -12.132], [-1.892, 2.948, -11.987], [-4.077, 4.392, -11.994], [-10.002, 1.417, -10.03], [-6.041, 1.461, -10.047], [-11.975, 5.652, -10.061], [-7.997, 5.677, -9.983], [-2.004, 1.346, -9.95], [-4.083, 5.695, -9.94], [-10.021, 2.832, -8.022], [-6.021, 2.837, -8.017], [-1.99, 2.834, -8.005], [-12.015, 4.25, -8.041], [-8.021, 4.25, -8.012], [-4.01, 4.235, -7.994], [-2.004, 1.417, -6.011], [-10.018, 1.417, -6.011], [-6.011, 1.417, -6.011], [0.0, 0.0, -6.011], [-8.014, 0.0, -6.011], [-4.007, 0.0, -6.011], [0.0, 4.25, -4.007], [-8.014, 4.25, -4.007], [-4.007, 4.25, -4.007], [-10.018, 2.834, -4.007], [-6.011, 2.834, -4.007], [-2.004, 2.834, -4.007], [-10.018, 1.417, -2.004], [-6.011, 1.417, -2.004], [-2.004, 1.417, -2.004], [-8.014, 0.0, -2.004], [-4.007, 0.0, -2.004], [0.0, 0.0, -2.004], [-8.014, 4.25, 0.0], [-4.007, 4.25, 0.0], [0.0, 4.25, 0.0], [-6.011, 2.834, 0.0], [-2.004, 2.834, 0.0], [-10.018, 2.834, 0.0], [-6.011, 1.417, 2.004], [-2.004, 1.417, 2.004], [-10.018, 1.417, 2.004], [-4.007, 0.0, 2.004], [0.0, 0.0, 2.004], [-8.014, 0.0, 2.004], [-4.007, 4.25, 4.007], [0.0, 4.25, 4.007], [-8.014, 4.25, 4.007], [-2.004, 2.834, 4.007], [-10.018, 2.834, 4.007], [-6.011, 2.834, 4.007], [-2.004, 1.417, 6.011], [-10.018, 1.417, 6.011], [-6.011, 1.417, 6.011], [0.0, 0.0, 6.011], [-8.014, 0.0, 6.011], [-4.007, 0.0, 6.011], [-4.008, 4.245, 8.002], [-12.016, 4.245, 8.012], [-8.018, 4.246, 8.014], [-2.001, 2.834, 8.01], [-6.011, 2.832, 8.012], [-10.016, 2.82, 8.027], [-4.002, 5.675, 9.989], [-0.004, 5.665, 10.011], [-8.011, 5.665, 10.012], [-1.999, 1.413, 10.01], [-6.012, 1.409, 10.013], [-10.019, 1.41, 10.054], [-0.031, 4.229, 12.0], [-3.998, 4.272, 11.981], [-7.988, 4.224, 11.998], [-10.028, 2.876, 12.024], [-5.946, 2.831, 11.997], [-2.055, 2.812, 12.013], [-11.943, 5.704, 14.169], [-8.045, 5.745, 14.126], [-2.053, 1.589, 14.137], [-5.929, 1.637, 14.141], [-10.005, 1.775, 14.227], [-4.009, 5.476, 14.414], [-2.515, 3.465, 15.967], [-5.378, 3.432, 16.068], [-0.126, 4.488, 16.532], [-7.738, 4.719, 16.581], [-10.333, 2.514, 16.828], [-6.019, 0.851, 17.723], [-0.781, 0.854, 18.254], [-3.379, 1.957, 18.352], [-9.773, 0.294, 18.52], [-7.923, 2.853, 18.65], [-3.759, 4.788, 18.561], [-5.652, 2.21, 20.49], [-11.982, 2.266, 20.729], [-6.314, 4.979, 20.45], [-12.298, 5.099, 20.956], [-8.695, 1.169, 21.034], [-3.122, 0.72, 21.265], [-9.544, 3.996, 20.796], [-2.87, 3.557, 21.074], [-6.386, 0.826, 23.089], [-12.084, 0.893, 23.634], [-6.025, 3.669, 23.16], [-12.1, 3.733, 23.792], [-9.182, 5.22, 23.537], [-3.378, 5.125, 23.945], [-9.285, 2.448, 23.55], [-2.686, 2.316, 23.795]]}, "structure_relaxed_in_r2scan": {"lattice_angstrom": [[0.0, 5.667, 0.0], [-12.022, 0.0, 0.0], [-3.45, 2.1, 42.19]], "species": ["Cd", "Cd", "Cd", "Cd", "Cd", "Cd", "Cd", "Se", "Cd", "Cd", "Cd", "Cd", "Se", "Se", "Cd", "Se", "Se", "Se", "Zn", "Zn", "Se", "Zn", "Zn", "Zn", "Zn", "Se", "Se", "Se", "Se", "Se", "Se", "Zn", "Zn", "Zn", "Se", "Se", "Se", "Zn", "Zn", "Zn", "Se", "Se", "Se", "Zn", "Zn", "Zn", "Se", "Se", "Se", "Zn", "Zn", "Zn", "Se", "Se", "Se", "Zn", "Zn", "Zn", "Se", "Se", "Se", "Zn", "Zn", "Zn", "Se", "Se", "Se", "Zn", "Zn", "Zn", "Se", "Se", "Se", "Zn", "Zn", "Zn", "Zn", "Zn", "Zn", "Se", "Se", "Se", "Se", "Se", "Se", "Zn", "Zn", "Zn", "Cd", "Cd", "Se", "Se", "Se", "Cd", "Cd", "Cd", "Se", "Se", "Cd", "Cd", "Cd", "Cd", "Cd", "Cd", "Cd", "Cd", "Cd", "Cd", "Cd", "Cd", "Cd", "Cd", "Cd", "Cd", "Cd", "Cd", "Cd", "Cd", "Cd", "Cd", "Cd"], "cartesian_positions_angstrom": [[-1.758, 5.472, -16.282], [-8.835, 3.1, -15.542], [-3.711, 3.466, -15.973], [-6.333, 4.719, -15.993], [-6.229, 1.872, -15.375], [-11.458, 1.706, -15.41], [-11.293, 4.554, -15.175], [-2.078, 1.92, -14.458], [-8.741, 0.285, -14.68], [-4.23, 0.241, -14.195], [-5.992, 2.634, -12.564], [-10.002, 3.224, -11.715], [-12.026, 4.696, -12.249], [-7.9, 4.59, -12.267], [-1.926, 2.973, -12.005], [-4.079, 4.444, -12.019], [-9.991, 1.368, -9.941], [-6.026, 1.508, -10.064], [-12.052, 5.69, -10.018], [-7.92, 5.668, -10.066], [-2.028, 1.401, -9.929], [-4.088, 5.719, -9.963], [-10.002, 2.845, -7.983], [-6.021, 2.846, -8.015], [-2.006, 2.863, -7.982], [-12.012, 4.251, -8.027], [-8.013, 4.272, -8.038], [-4.019, 4.259, -8.002], [-2.004, 1.417, -6.011], [-10.018, 1.417, -6.011], [-6.011, 1.417, -6.011], [0.0, 0.0, -6.011], [-8.014, 0.0, -6.011], [-4.007, 0.0, -6.011], [0.0, 4.25, -4.007], [-8.014, 4.25, -4.007], [-4.007, 4.25, -4.007], [-10.018, 2.834, -4.007], [-6.011, 2.834, -4.007], [-2.004, 2.834, -4.007], [-10.018, 1.417, -2.004], [-6.011, 1.417, -2.004], [-2.004, 1.417, -2.004], [-8.014, 0.0, -2.004], [-4.007, 0.0, -2.004], [0.0, 0.0, -2.004], [-8.014, 4.25, 0.0], [-4.007, 4.25, 0.0], [0.0, 4.25, 0.0], [-6.011, 2.834, 0.0], [-2.004, 2.834, 0.0], [-10.018, 2.834, 0.0], [-6.011, 1.417, 2.004], [-2.004, 1.417, 2.004], [-10.018, 1.417, 2.004], [-4.007, 0.0, 2.004], [0.0, 0.0, 2.004], [-8.014, 0.0, 2.004], [-4.007, 4.25, 4.007], [0.0, 4.25, 4.007], [-8.014, 4.25, 4.007], [-2.004, 2.834, 4.007], [-10.018, 2.834, 4.007], [-6.011, 2.834, 4.007], [-2.004, 1.417, 6.011], [-10.018, 1.417, 6.011], [-6.011, 1.417, 6.011], [0.0, 0.0, 6.011], [-8.014, 0.0, 6.011], [-4.007, 0.0, 6.011], [-4.0, 4.228, 7.976], [-11.995, 4.236, 8.001], [-8.011, 4.241, 8.015], [-1.984, 2.838, 8.002], [-6.01, 2.827, 8.015], [-10.0, 2.808, 8.036], [-3.988, 5.666, 9.95], [0.033, 5.646, 10.002], [-7.989, 5.637, 10.031], [-1.969, 1.38, 9.963], [-6.0, 1.39, 10.002], [-9.986, 1.391, 10.058], [0.021, 4.194, 11.968], [-3.967, 4.215, 11.884], [-7.956, 4.205, 12.024], [-9.982, 2.838, 12.044], [-5.927, 2.792, 12.004], [-2.008, 2.786, 11.949], [-11.863, 5.65, 14.147], [-7.994, 5.682, 14.208], [-1.97, 1.527, 14.027], [-5.874, 1.573, 14.123], [-9.939, 1.744, 14.273], [-3.921, 5.439, 14.275], [-2.451, 3.407, 15.819], [-5.257, 3.492, 15.893], [-0.118, 4.442, 16.498], [-7.54, 4.613, 16.642], [-10.428, 2.392, 16.871], [-6.153, 0.861, 17.912], [-0.923, 0.847, 18.204], [-3.526, 2.132, 18.29], [-10.151, 0.501, 18.997], [-8.233, 2.924, 18.752], [-3.545, 4.972, 18.248], [-5.845, 2.387, 20.472], [-12.327, 2.34, 20.812], [-5.838, 5.154, 20.788], [-12.448, 5.163, 20.924], [-8.415, 1.064, 21.171], [-3.126, 0.899, 21.313], [-9.672, 3.983, 21.001], [-3.111, 3.725, 21.051], [-6.322, 1.034, 23.376], [-12.286, 0.955, 23.777], [-6.008, 3.846, 23.669], [-12.181, 3.799, 23.78], [-9.022, 5.166, 23.761], [-3.159, 5.252, 24.042], [-9.476, 2.389, 23.54], [-2.94, 2.431, 23.936]]}}, {"contact_face": "(10-10)", "contact_strains_percent": [1.4, -1.9], "area_angstrom2": 68.1, "formula": "Cd45Se48Zn40", "electron_barrier_eV": 0.91, "hole_barrier_eV": 1.38, "interface_energy_J_per_m2": 0.05, "rough_electron_barriers_at_the_semiconductors_upper_and_lower_faces_from_the_field_in_its_middle_eV": [1.05, 0.77], "k_mesh": [6, 2, 1], "largest_force_eV_per_angstrom": 0.052, "relaxation_settled": true, "thickest_mixed_layer_angstrom": 2.3, "contact_atoms": 45, "contact_atoms_over_3.6_angstrom_from_the_semiconductors": 30, "structure_from_the_learned_potential": {"lattice_angstrom": [[0.0, 5.667, 0.0], [-12.022, 0.0, 0.0], [3.358, -0.161, 45.842]], "species": ["Cd", "Cd", "Cd", "Cd", "Cd", "Cd", "Cd", "Cd", "Cd", "Cd", "Se", "Se", "Se", "Se", "Se", "Cd", "Cd", "Zn", "Zn", "Zn", "Zn", "Se", "Se", "Se", "Se", "Se", "Se", "Zn", "Zn", "Zn", "Zn", "Zn", "Zn", "Se", "Se", "Se", "Se", "Se", "Se", "Zn", "Zn", "Zn", "Se", "Se", "Se", "Zn", "Zn", "Zn", "Se", "Se", "Se", "Zn", "Zn", "Zn", "Se", "Se", "Se", "Zn", "Zn", "Zn", "Se", "Se", "Se", "Zn", "Zn", "Zn", "Se", "Se", "Se", "Zn", "Zn", "Zn", "Se", "Se", "Se", "Zn", "Zn", "Zn", "Se", "Se", "Se", "Zn", "Zn", "Zn", "Zn", "Zn", "Zn", "Se", "Se", "Se", "Se", "Zn", "Zn", "Se", "Zn", "Se", "Cd", "Se", "Se", "Se", "Cd", "Cd", "Cd", "Cd", "Cd", "Se", "Cd", "Cd", "Cd", "Cd", "Cd", "Cd", "Cd", "Cd", "Cd", "Cd", "Cd", "Cd", "Cd", "Cd", "Cd", "Cd", "Cd", "Cd", "Cd", "Cd", "Cd", "Cd", "Cd", "Cd", "Cd", "Cd", "Cd"], "cartesian_positions_angstrom": [[-0.925, 2.675, -19.606], [-6.781, 2.734, -19.583], [-9.712, 1.727, -19.497], [-3.805, 2.57, -19.417], [-7.088, 0.375, -18.069], [0.05, 0.504, -18.078], [-4.034, 5.722, -17.557], [-10.048, 2.632, -16.803], [-5.553, 2.648, -16.705], [-2.754, 3.336, -16.427], [-0.205, 4.245, -16.324], [-7.826, 4.191, -16.368], [-9.997, 1.63, -14.24], [-2.112, 1.643, -14.212], [-5.936, 1.588, -14.138], [-8.002, 5.605, -14.167], [-0.017, 5.685, -14.138], [-4.002, 0.365, -13.594], [-10.017, 2.798, -12.075], [-1.984, 2.834, -12.058], [-6.029, 2.85, -12.028], [-3.999, 4.267, -11.999], [0.006, 4.216, -11.975], [-8.028, 4.213, -11.956], [-2.006, 1.419, -10.046], [-10.023, 1.405, -10.049], [-6.004, 1.419, -10.031], [-0.001, 5.66, -9.992], [-8.015, 5.672, -9.988], [-4.003, 5.674, -9.963], [-10.018, 2.82, -8.024], [-1.998, 2.825, -8.014], [-6.016, 2.83, -8.008], [0.001, 4.242, -8.007], [-8.019, 4.244, -8.008], [-4.006, 4.235, -8.002], [-2.004, 1.417, -6.011], [-10.018, 1.417, -6.011], [-6.011, 1.417, -6.011], [0.0, 0.0, -6.011], [-8.014, 0.0, -6.011], [-4.007, 0.0, -6.011], [0.0, 4.25, -4.007], [-8.014, 4.25, -4.007], [-4.007, 4.25, -4.007], [-10.018, 2.834, -4.007], [-6.011, 2.834, -4.007], [-2.004, 2.834, -4.007], [-10.018, 1.417, -2.004], [-6.011, 1.417, -2.004], [-2.004, 1.417, -2.004], [-8.014, 0.0, -2.004], [-4.007, 0.0, -2.004], [0.0, 0.0, -2.004], [-8.014, 4.25, 0.0], [-4.007, 4.25, 0.0], [0.0, 4.25, 0.0], [-6.011, 2.834, 0.0], [-2.004, 2.834, 0.0], [-10.018, 2.834, 0.0], [-6.011, 1.417, 2.004], [-2.004, 1.417, 2.004], [-10.018, 1.417, 2.004], [-4.007, 0.0, 2.004], [0.0, 0.0, 2.004], [-8.014, 0.0, 2.004], [-4.007, 4.25, 4.007], [0.0, 4.25, 4.007], [-8.014, 4.25, 4.007], [-2.004, 2.834, 4.007], [-10.018, 2.834, 4.007], [-6.011, 2.834, 4.007], [-2.004, 1.417, 6.011], [-10.018, 1.417, 6.011], [-6.011, 1.417, 6.011], [0.0, 0.0, 6.011], [-8.014, 0.0, 6.011], [-4.007, 0.0, 6.011], [-8.021, 4.24, 7.998], [-4.002, 4.253, 8.017], [0.001, 4.261, 8.033], [-10.03, 2.827, 8.02], [-6.005, 2.838, 8.007], [-1.996, 2.84, 8.012], [-8.025, 5.661, 9.993], [-3.987, 5.68, 10.019], [-0.011, 5.664, 10.058], [-10.031, 1.412, 10.031], [-6.01, 1.396, 9.994], [-1.996, 1.429, 10.018], [-8.022, 4.19, 11.95], [-10.108, 2.865, 11.998], [-5.949, 2.851, 11.942], [-3.974, 4.255, 12.016], [-1.975, 2.834, 12.011], [-0.031, 4.314, 12.112], [-8.045, 5.847, 13.957], [-10.138, 1.677, 14.138], [-5.876, 1.601, 14.04], [-1.97, 1.559, 14.129], [-3.952, 5.458, 14.419], [-12.01, 5.467, 14.624], [-10.528, 3.351, 16.16], [-2.536, 3.262, 16.026], [-5.622, 3.311, 16.026], [-7.939, 4.608, 16.309], [-0.511, 4.812, 17.506], [-3.686, 5.451, 17.448], [-6.654, 0.649, 17.928], [-10.758, 1.39, 18.348], [-8.339, 2.924, 18.492], [-1.631, 1.872, 18.431], [-4.531, 2.468, 18.516], [-1.879, 4.746, 20.112], [-4.956, 4.942, 20.107], [-8.001, 5.157, 20.384], [-10.878, 4.667, 20.129], [-3.36, 1.968, 21.112], [-6.414, 2.179, 20.942], [-9.448, 2.084, 21.105], [-0.371, 1.983, 21.082], [-3.275, 4.885, 22.67], [-6.336, 4.871, 22.751], [-9.412, 4.755, 23.031], [-0.301, 4.676, 22.868], [-4.932, 2.116, 23.661], [-7.896, 1.904, 23.663], [-10.948, 1.764, 23.665], [-1.896, 1.979, 23.716], [-4.778, 4.94, 25.214], [-7.615, 4.465, 25.446], [-10.84, 5.198, 25.793], [-1.802, 5.033, 25.438]]}, "structure_relaxed_in_r2scan": {"lattice_angstrom": [[0.0, 5.667, 0.0], [-12.022, 0.0, 0.0], [3.329, -0.215, 46.104]], "species": ["Cd", "Cd", "Cd", "Cd", "Cd", "Cd", "Cd", "Cd", "Cd", "Cd", "Se", "Se", "Se", "Se", "Se", "Cd", "Cd", "Zn", "Zn", "Zn", "Zn", "Se", "Se", "Se", "Se", "Se", "Se", "Zn", "Zn", "Zn", "Zn", "Zn", "Zn", "Se", "Se", "Se", "Se", "Se", "Se", "Zn", "Zn", "Zn", "Se", "Se", "Se", "Zn", "Zn", "Zn", "Se", "Se", "Se", "Zn", "Zn", "Zn", "Se", "Se", "Se", "Zn", "Zn", "Zn", "Se", "Se", "Se", "Zn", "Zn", "Zn", "Se", "Se", "Se", "Zn", "Zn", "Zn", "Se", "Se", "Se", "Zn", "Zn", "Zn", "Se", "Se", "Se", "Zn", "Zn", "Zn", "Zn", "Zn", "Zn", "Se", "Se", "Se", "Se", "Zn", "Zn", "Se", "Zn", "Se", "Cd", "Se", "Se", "Se", "Cd", "Cd", "Cd", "Cd", "Cd", "Se", "Cd", "Cd", "Cd", "Cd", "Cd", "Cd", "Cd", "Cd", "Cd", "Cd", "Cd", "Cd", "Cd", "Cd", "Cd", "Cd", "Cd", "Cd", "Cd", "Cd", "Cd", "Cd", "Cd", "Cd", "Cd", "Cd", "Cd"], "cartesian_positions_angstrom": [[-0.891, 2.651, -19.73], [-6.729, 2.667, -19.664], [-9.644, 1.766, -19.471], [-3.754, 2.528, -19.39], [-7.089, 0.361, -18.082], [0.143, 0.544, -18.074], [-4.07, 5.71, -17.265], [-10.064, 2.64, -16.752], [-5.598, 2.648, -16.74], [-2.789, 3.216, -16.45], [-0.255, 4.258, -16.365], [-7.854, 4.208, -16.355], [-10.018, 1.63, -14.2], [-2.099, 1.646, -14.186], [-5.94, 1.597, -14.138], [-8.006, 5.617, -14.161], [-0.024, 5.655, -14.154], [-4.001, 0.346, -13.644], [-10.022, 2.802, -12.056], [-1.991, 2.843, -12.052], [-6.029, 2.854, -12.042], [-4.005, 4.276, -12.008], [0.003, 4.219, -11.957], [-8.029, 4.214, -11.945], [-2.01, 1.425, -10.038], [-10.022, 1.405, -10.031], [-6.005, 1.425, -10.033], [-0.006, 5.67, -9.993], [-8.012, 5.675, -9.991], [-4.008, 5.678, -9.979], [-10.019, 2.827, -8.023], [-2.001, 2.829, -8.018], [-6.015, 2.83, -8.016], [-0.002, 4.246, -8.004], [-8.015, 4.246, -8.003], [-4.008, 4.243, -8.008], [-2.004, 1.417, -6.011], [-10.018, 1.417, -6.011], [-6.011, 1.417, -6.011], [0.0, 0.0, -6.011], [-8.014, 0.0, -6.011], [-4.007, 0.0, -6.011], [0.0, 4.25, -4.007], [-8.014, 4.25, -4.007], [-4.007, 4.25, -4.007], [-10.018, 2.834, -4.007], [-6.011, 2.834, -4.007], [-2.004, 2.834, -4.007], [-10.018, 1.417, -2.004], [-6.011, 1.417, -2.004], [-2.004, 1.417, -2.004], [-8.014, 0.0, -2.004], [-4.007, 0.0, -2.004], [0.0, 0.0, -2.004], [-8.014, 4.25, 0.0], [-4.007, 4.25, 0.0], [0.0, 4.25, 0.0], [-6.011, 2.834, 0.0], [-2.004, 2.834, 0.0], [-10.018, 2.834, 0.0], [-6.011, 1.417, 2.004], [-2.004, 1.417, 2.004], [-10.018, 1.417, 2.004], [-4.007, 0.0, 2.004], [0.0, 0.0, 2.004], [-8.014, 0.0, 2.004], [-4.007, 4.25, 4.007], [0.0, 4.25, 4.007], [-8.014, 4.25, 4.007], [-2.004, 2.834, 4.007], [-10.018, 2.834, 4.007], [-6.011, 2.834, 4.007], [-2.004, 1.417, 6.011], [-10.018, 1.417, 6.011], [-6.011, 1.417, 6.011], [0.0, 0.0, 6.011], [-8.014, 0.0, 6.011], [-4.007, 0.0, 6.011], [-8.02, 4.24, 7.984], [-4.002, 4.255, 8.007], [0.002, 4.262, 8.023], [-10.03, 2.834, 8.009], [-6.004, 2.844, 7.998], [-1.996, 2.848, 8.001], [-8.022, 5.668, 9.966], [-3.983, 5.691, 10.0], [-0.009, 5.676, 10.039], [-10.025, 1.414, 10.006], [-6.008, 1.398, 9.971], [-1.992, 1.432, 9.993], [-8.017, 4.193, 11.904], [-10.11, 2.883, 11.958], [-5.942, 2.868, 11.908], [-3.962, 4.256, 11.97], [-1.973, 2.824, 11.993], [-0.035, 4.318, 12.068], [-8.025, 5.917, 13.859], [-10.145, 1.692, 14.083], [-5.83, 1.607, 13.991], [-1.96, 1.522, 14.076], [-3.94, 5.419, 14.395], [-11.973, 5.443, 14.587], [-10.506, 3.327, 16.152], [-2.478, 3.245, 15.962], [-5.647, 3.293, 16.003], [-7.968, 4.606, 16.162], [-0.526, 4.834, 17.453], [-3.735, 5.34, 17.44], [-6.763, 0.557, 17.906], [-10.818, 1.418, 18.297], [-8.356, 2.889, 18.387], [-1.705, 1.842, 18.382], [-4.65, 2.376, 18.492], [-1.852, 4.799, 20.256], [-4.925, 4.909, 20.206], [-7.926, 4.978, 20.407], [-10.859, 4.679, 20.136], [-3.343, 2.022, 21.114], [-6.411, 2.108, 21.004], [-9.428, 1.914, 21.026], [-0.36, 2.11, 21.037], [-3.34, 4.979, 22.889], [-6.365, 4.882, 22.931], [-9.406, 4.828, 23.208], [-0.297, 4.809, 23.029], [-4.886, 2.082, 23.778], [-7.892, 1.999, 23.742], [-10.894, 1.859, 23.679], [-1.81, 2.04, 23.86], [-4.814, 4.86, 25.476], [-7.652, 4.493, 25.671], [-10.834, 5.233, 26.113], [-1.751, 4.947, 25.691]]}}, {"contact_face": "(0001)", "contact_strains_percent": [4.0, -4.4], "area_angstrom2": 90.8, "formula": "Cd70Se54Zn45", "electron_barrier_eV": 1.12, "hole_barrier_eV": 1.17, "interface_energy_J_per_m2": 0.15, "rough_electron_barriers_at_the_semiconductors_upper_and_lower_faces_from_the_field_in_its_middle_eV": [1.02, 1.21], "k_mesh": [6, 2, 1], "largest_force_eV_per_angstrom": 0.05, "relaxation_settled": true, "thickest_mixed_layer_angstrom": 2.3, "contact_atoms": 70, "contact_atoms_over_3.6_angstrom_from_the_semiconductors": 51, "structure_from_the_learned_potential": {"lattice_angstrom": [[0.0, 5.667, 0.0], [-16.029, 0.0, 0.0], [-4.971, 0.775, 43.357]], "species": ["Cd", "Cd", "Cd", "Cd", "Cd", "Cd", "Cd", "Cd", "Cd", "Cd", "Cd", "Cd", "Cd", "Cd", "Cd", "Se", "Cd", "Cd", "Cd", "Cd", "Cd", "Cd", "Cd", "Se", "Se", "Se", "Se", "Se", "Se", "Se", "Se", "Zn", "Zn", "Zn", "Zn", "Zn", "Zn", "Zn", "Zn", "Se", "Se", "Se", "Se", "Se", "Se", "Se", "Se", "Zn", "Zn", "Zn", "Zn", "Se", "Se", "Se", "Se", "Zn", "Zn", "Zn", "Zn", "Se", "Se", "Se", "Se", "Zn", "Zn", "Zn", "Zn", "Se", "Se", "Se", "Se", "Zn", "Zn", "Zn", "Zn", "Se", "Se", "Se", "Se", "Zn", "Zn", "Zn", "Zn", "Se", "Se", "Se", "Se", "Zn", "Zn", "Zn", "Zn", "Se", "Se", "Se", "Se", "Zn", "Zn", "Zn", "Zn", "Se", "Se", "Se", "Se", "Zn", "Zn", "Zn", "Zn", "Zn", "Zn", "Zn", "Se", "Zn", "Se", "Se", "Se", "Se", "Zn", "Se", "Se", "Se", "Cd", "Cd", "Cd", "Se", "Cd", "Cd", "Cd", "Cd", "Cd", "Cd", "Cd", "Cd", "Cd", "Cd", "Cd", "Cd", "Cd", "Cd", "Cd", "Cd", "Cd", "Cd", "Cd", "Cd", "Cd", "Cd", "Cd", "Cd", "Cd", "Cd", "Cd", "Cd", "Cd", "Cd", "Cd", "Cd", "Cd", "Cd", "Cd", "Cd", "Cd", "Cd", "Cd", "Cd", "Cd", "Cd", "Cd", "Cd", "Cd"], "cartesian_positions_angstrom": [[-3.002, 1.61, -17.592], [-8.196, 1.292, -17.267], [-0.19, 0.757, -17.362], [-12.528, 2.923, -16.89], [-15.471, 3.649, -16.988], [-5.475, 5.63, -17.349], [-13.346, 5.759, -17.164], [-8.056, 4.115, -17.089], [-5.467, 2.868, -16.654], [-2.881, 4.469, -16.563], [-10.629, 5.246, -16.364], [-10.067, 2.538, -15.374], [-1.576, 2.318, -15.09], [-14.683, 1.666, -14.938], [-0.714, 5.159, -14.549], [-5.94, 1.532, -14.348], [-8.497, 0.61, -14.02], [-12.112, 0.881, -13.993], [-3.512, 0.528, -13.95], [-10.085, 2.72, -12.414], [-13.949, 2.699, -12.388], [-1.926, 2.618, -12.255], [-5.999, 2.958, -12.139], [-12.024, 4.536, -12.211], [-8.11, 4.491, -12.139], [-15.977, 4.393, -12.12], [-3.875, 4.433, -12.035], [-10.05, 1.456, -10.037], [-14.01, 1.419, -10.036], [-6.024, 1.402, -9.997], [-1.982, 1.368, -9.948], [-8.068, 5.705, -10.001], [-12.02, 5.664, -10.033], [-15.993, 5.665, -10.005], [-4.003, 5.675, -9.946], [-14.012, 2.825, -8.026], [-6.027, 2.832, -8.012], [-10.027, 2.849, -8.017], [-1.987, 2.853, -8.001], [-8.021, 4.259, -8.026], [-12.026, 4.26, -8.029], [-16.009, 4.246, -8.015], [-4.014, 4.231, -7.992], [-14.025, 1.417, -6.011], [-10.018, 1.417, -6.011], [-6.011, 1.417, -6.011], [-2.004, 1.417, -6.011], [-12.022, 0.0, -6.011], [-8.014, 0.0, -6.011], [-4.007, 0.0, -6.011], [0.0, 0.0, -6.011], [-12.022, 4.25, -4.007], [-8.014, 4.25, -4.007], [-4.007, 4.25, -4.007], [0.0, 4.25, -4.007], [-10.018, 2.834, -4.007], [-6.011, 2.834, -4.007], [-2.004, 2.834, -4.007], [-14.025, 2.834, -4.007], [-10.018, 1.417, -2.004], [-6.011, 1.417, -2.004], [-2.004, 1.417, -2.004], [-14.025, 1.417, -2.004], [-8.014, 0.0, -2.004], [-4.007, 0.0, -2.004], [0.0, 0.0, -2.004], [-12.022, 0.0, -2.004], [-8.014, 4.25, 0.0], [-4.007, 4.25, 0.0], [0.0, 4.25, 0.0], [-12.022, 4.25, 0.0], [-6.011, 2.834, 0.0], [-2.004, 2.834, 0.0], [-14.025, 2.834, 0.0], [-10.018, 2.834, 0.0], [-6.011, 1.417, 2.004], [-2.004, 1.417, 2.004], [-14.025, 1.417, 2.004], [-10.018, 1.417, 2.004], [-4.007, 0.0, 2.004], [0.0, 0.0, 2.004], [-12.022, 0.0, 2.004], [-8.014, 0.0, 2.004], [-4.007, 4.25, 4.007], [0.0, 4.25, 4.007], [-12.022, 4.25, 4.007], [-8.014, 4.25, 4.007], [-2.004, 2.834, 4.007], [-14.025, 2.834, 4.007], [-10.018, 2.834, 4.007], [-6.011, 2.834, 4.007], [-2.004, 1.417, 6.011], [-14.025, 1.417, 6.011], [-10.018, 1.417, 6.011], [-6.011, 1.417, 6.011], [0.0, 0.0, 6.011], [-12.022, 0.0, 6.011], [-8.014, 0.0, 6.011], [-4.007, 0.0, 6.011], [-12.016, 4.24, 7.983], [-0.017, 4.257, 8.003], [-7.993, 4.235, 8.019], [-4.015, 4.246, 8.044], [-14.038, 2.859, 7.982], [-9.998, 2.839, 8.014], [-2.021, 2.83, 8.03], [-5.997, 2.804, 8.042], [-12.007, 5.73, 9.893], [-0.03, 5.724, 9.945], [-8.011, 5.639, 10.015], [-14.032, 1.455, 9.979], [-3.979, 5.607, 10.081], [-9.99, 1.402, 10.009], [-5.99, 1.353, 10.044], [-2.036, 1.429, 10.06], [-12.035, 4.355, 11.909], [-14.023, 2.962, 11.897], [-16.005, 4.351, 11.968], [-8.076, 4.348, 12.12], [-3.956, 4.493, 12.282], [-5.951, 2.73, 12.296], [-10.058, 2.58, 12.407], [-1.999, 2.633, 12.463], [-13.932, 1.705, 14.007], [-0.337, 0.241, 14.095], [-11.498, 0.28, 13.965], [-4.535, 0.64, 14.235], [-7.527, 5.427, 14.488], [-11.952, 3.273, 15.062], [-6.563, 2.56, 15.136], [-9.454, 1.814, 15.158], [-15.635, 3.315, 15.303], [-2.228, 2.011, 15.25], [-5.874, 4.93, 16.865], [-11.296, 5.285, 16.937], [-0.631, 5.248, 17.064], [-8.568, 3.572, 17.438], [-3.376, 0.68, 17.504], [-13.952, 0.978, 17.781], [-3.266, 3.556, 17.547], [-8.475, 0.679, 17.728], [-13.913, 3.843, 17.914], [-11.263, 2.352, 17.882], [-0.554, 2.315, 18.027], [-5.911, 2.09, 18.048], [-6.774, 0.763, 20.778], [-6.788, 3.657, 20.486], [-9.445, 2.198, 20.396], [-12.146, 0.801, 20.544], [-9.492, 5.02, 20.238], [-12.149, 3.64, 20.575], [-14.822, 2.245, 20.82], [-1.441, 0.821, 20.61], [-14.836, 5.085, 20.676], [-1.459, 3.687, 20.564], [-4.079, 2.251, 20.447], [-4.171, 5.078, 20.216], [-8.834, 0.868, 23.17], [-8.807, 3.737, 23.185], [-11.493, 2.256, 23.45], [-14.278, 0.755, 23.608], [-11.493, 5.075, 23.244], [-14.23, 3.613, 23.566], [-0.878, 2.232, 23.793], [-3.532, 0.836, 23.141], [-0.896, 5.059, 23.672], [-3.544, 3.695, 23.301], [-6.137, 2.331, 23.263], [-6.227, 5.133, 24.0]]}, "structure_relaxed_in_r2scan": {"lattice_angstrom": [[0.0, 5.667, 0.0], [-16.029, 0.0, 0.0], [-4.908, 0.592, 44.075]], "species": ["Cd", "Cd", "Cd", "Cd", "Cd", "Cd", "Cd", "Cd", "Cd", "Cd", "Cd", "Cd", "Cd", "Cd", "Cd", "Se", "Cd", "Cd", "Cd", "Cd", "Cd", "Cd", "Cd", "Se", "Se", "Se", "Se", "Se", "Se", "Se", "Se", "Zn", "Zn", "Zn", "Zn", "Zn", "Zn", "Zn", "Zn", "Se", "Se", "Se", "Se", "Se", "Se", "Se", "Se", "Zn", "Zn", "Zn", "Zn", "Se", "Se", "Se", "Se", "Zn", "Zn", "Zn", "Zn", "Se", "Se", "Se", "Se", "Zn", "Zn", "Zn", "Zn", "Se", "Se", "Se", "Se", "Zn", "Zn", "Zn", "Zn", "Se", "Se", "Se", "Se", "Zn", "Zn", "Zn", "Zn", "Se", "Se", "Se", "Se", "Zn", "Zn", "Zn", "Zn", "Se", "Se", "Se", "Se", "Zn", "Zn", "Zn", "Zn", "Se", "Se", "Se", "Se", "Zn", "Zn", "Zn", "Zn", "Zn", "Zn", "Zn", "Se", "Zn", "Se", "Se", "Se", "Se", "Zn", "Se", "Se", "Se", "Cd", "Cd", "Cd", "Se", "Cd", "Cd", "Cd", "Cd", "Cd", "Cd", "Cd", "Cd", "Cd", "Cd", "Cd", "Cd", "Cd", "Cd", "Cd", "Cd", "Cd", "Cd", "Cd", "Cd", "Cd", "Cd", "Cd", "Cd", "Cd", "Cd", "Cd", "Cd", "Cd", "Cd", "Cd", "Cd", "Cd", "Cd", "Cd", "Cd", "Cd", "Cd", "Cd", "Cd", "Cd", "Cd", "Cd", "Cd", "Cd"], "cartesian_positions_angstrom": [[-2.987, 1.504, -17.591], [-8.194, 1.276, -17.457], [-0.009, 0.895, -17.467], [-12.456, 3.022, -17.067], [-15.393, 3.806, -16.983], [-5.524, 5.588, -17.519], [-13.057, 5.867, -17.203], [-8.142, 4.106, -17.451], [-5.606, 2.776, -16.894], [-3.047, 4.381, -16.479], [-10.473, 5.161, -15.993], [-10.097, 2.396, -15.408], [-1.523, 2.346, -15.071], [-14.665, 1.747, -14.974], [-0.692, 5.206, -14.543], [-5.918, 1.566, -14.424], [-8.384, 0.534, -14.066], [-12.212, 0.788, -13.957], [-3.48, 0.583, -13.928], [-10.073, 2.688, -12.476], [-13.968, 2.68, -12.379], [-1.989, 2.655, -12.226], [-6.015, 2.925, -12.17], [-12.023, 4.497, -12.153], [-8.113, 4.47, -12.112], [-15.996, 4.374, -12.095], [-3.928, 4.462, -12.033], [-10.052, 1.459, -10.05], [-14.018, 1.411, -10.02], [-6.034, 1.405, -9.989], [-1.994, 1.368, -9.937], [-8.076, 5.701, -9.994], [-12.018, 5.66, -10.006], [-16.005, 5.657, -10.002], [-4.021, 5.676, -9.935], [-14.018, 2.825, -8.024], [-6.036, 2.832, -8.011], [-10.029, 2.836, -8.027], [-1.992, 2.853, -7.998], [-8.03, 4.255, -8.018], [-12.026, 4.249, -8.014], [-16.015, 4.242, -8.008], [-4.02, 4.225, -7.985], [-14.025, 1.417, -6.011], [-10.018, 1.417, -6.011], [-6.011, 1.417, -6.011], [-2.004, 1.417, -6.011], [-12.022, 0.0, -6.011], [-8.014, 0.0, -6.011], [-4.007, 0.0, -6.011], [0.0, 0.0, -6.011], [-12.022, 4.25, -4.007], [-8.014, 4.25, -4.007], [-4.007, 4.25, -4.007], [0.0, 4.25, -4.007], [-10.018, 2.834, -4.007], [-6.011, 2.834, -4.007], [-2.004, 2.834, -4.007], [-14.025, 2.834, -4.007], [-10.018, 1.417, -2.004], [-6.011, 1.417, -2.004], [-2.004, 1.417, -2.004], [-14.025, 1.417, -2.004], [-8.014, 0.0, -2.004], [-4.007, 0.0, -2.004], [0.0, 0.0, -2.004], [-12.022, 0.0, -2.004], [-8.014, 4.25, 0.0], [-4.007, 4.25, 0.0], [0.0, 4.25, 0.0], [-12.022, 4.25, 0.0], [-6.011, 2.834, 0.0], [-2.004, 2.834, 0.0], [-14.025, 2.834, 0.0], [-10.018, 2.834, 0.0], [-6.011, 1.417, 2.004], [-2.004, 1.417, 2.004], [-14.025, 1.417, 2.004], [-10.018, 1.417, 2.004], [-4.007, 0.0, 2.004], [0.0, 0.0, 2.004], [-12.022, 0.0, 2.004], [-8.014, 0.0, 2.004], [-4.007, 4.25, 4.007], [0.0, 4.25, 4.007], [-12.022, 4.25, 4.007], [-8.014, 4.25, 4.007], [-2.004, 2.834, 4.007], [-14.025, 2.834, 4.007], [-10.018, 2.834, 4.007], [-6.011, 2.834, 4.007], [-2.004, 1.417, 6.011], [-14.025, 1.417, 6.011], [-10.018, 1.417, 6.011], [-6.011, 1.417, 6.011], [0.0, 0.0, 6.011], [-12.022, 0.0, 6.011], [-8.014, 0.0, 6.011], [-4.007, 0.0, 6.011], [-12.012, 4.238, 7.958], [-0.02, 4.255, 7.98], [-7.988, 4.234, 7.997], [-4.012, 4.25, 8.034], [-14.037, 2.878, 7.954], [-9.993, 2.85, 7.998], [-2.025, 2.837, 8.017], [-5.993, 2.81, 8.031], [-12.004, 5.752, 9.847], [-0.021, 5.764, 9.889], [-8.012, 5.64, 9.988], [-14.022, 1.473, 9.928], [-3.983, 5.62, 10.066], [-9.987, 1.411, 9.972], [-5.994, 1.362, 10.017], [-2.033, 1.444, 10.034], [-12.034, 4.381, 11.849], [-14.013, 2.989, 11.834], [-15.975, 4.399, 11.895], [-8.091, 4.335, 12.048], [-3.945, 4.509, 12.248], [-5.938, 2.751, 12.271], [-10.086, 2.578, 12.372], [-1.956, 2.696, 12.41], [-13.911, 1.696, 13.918], [-0.234, 0.178, 14.125], [-11.479, 0.222, 13.96], [-4.632, 0.63, 14.205], [-7.448, 5.409, 14.404], [-11.938, 3.205, 14.966], [-6.675, 2.568, 15.056], [-9.43, 1.75, 15.119], [-15.828, 3.177, 15.08], [-2.295, 1.866, 15.121], [-6.003, 4.863, 16.945], [-11.234, 5.172, 16.88], [-0.642, 5.12, 17.017], [-8.592, 3.488, 17.531], [-3.522, 0.6, 17.294], [-13.949, 0.845, 17.853], [-3.285, 3.472, 17.577], [-8.608, 0.603, 17.874], [-13.921, 3.712, 17.634], [-11.306, 2.275, 17.853], [-0.542, 2.183, 17.934], [-5.985, 2.04, 18.052], [-6.735, 0.825, 21.196], [-6.777, 3.668, 20.669], [-9.42, 2.226, 20.384], [-12.188, 0.83, 20.583], [-9.434, 5.054, 20.876], [-12.192, 3.666, 20.53], [-14.892, 2.286, 21.052], [-1.467, 0.94, 20.967], [-14.884, 5.108, 21.09], [-1.419, 3.832, 20.126], [-4.084, 2.251, 20.357], [-4.12, 5.086, 20.65], [-8.711, 0.867, 23.655], [-8.782, 3.722, 23.957], [-11.454, 2.226, 23.5], [-14.213, 0.728, 24.045], [-11.499, 5.057, 23.356], [-14.195, 3.573, 23.905], [-0.879, 2.216, 24.04], [-3.462, 0.88, 23.348], [-0.862, 5.051, 24.425], [-3.493, 3.727, 23.51], [-6.074, 2.315, 23.795], [-6.07, 5.11, 24.68]]}}], "notes_on_the_results": {"notes": ["in cells 1, 2 and 3 the two interfaces together are rich in the semiconductor's anions, as the search could choose among a face's endings and add atoms; a real contact with fewer to draw on could have another barrier", "in all of its cells the two crystals have mixed, so the interface isn't abrupt: the barrier there is that of the mixed layer found, and not of the contact's own crystal and face, and the interface energy includes the heat of that reaction, as far as this thin cell and short search let it go", "the search could add or remove atoms at the chemical potentials given, as if from a reservoir, and the interface energy includes what that gained; had the two crystals been their only source, with pure elements left over, the same cells would give 0.84 J/m², or less if those elements reacted in turn", "the calculated gap is 0.2 to 0.4 eV narrower than the measured one"]}, "run_times": ["structure search with the learned potential PET-MAD, 3 runs (121 to 169 atoms): 674 to 1,069 s each on 16 vCPUs (AMD EPYC).", "r²SCAN relaxation in our DFT code, 2 runs (121 to 133 atoms): 349 to 430 s each on 16 vCPUs (AMD EPYC).", "r²SCAN single point in our DFT code (121 atoms): 765 s on 16 vCPUs (AMD EPYC).", "r²SCAN single point in our DFT code (133 atoms): 339 s on 16 vCPUs (AMD EPYC).", "r²SCAN relaxation in our DFT code (169 atoms): 387 s on 60 vCPUs (AMD EPYC).", "r²SCAN single point in our DFT code (169 atoms): 187 s on 60 vCPUs (AMD EPYC)."]}